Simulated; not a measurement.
{"fragment": "AlH2", "formula": "AlH2", "covered_by": "Ta*, 25 in the cell, or 17.9 a nm²", "face": "Al₃Ta(110)", "about": "Part of a network of reactions for the thermal atomic layer deposition of Al3Ta on itself. The slab was cut from the crystal at rev-vdW-DF2's lattice (a = 3.846, c = 8.550 Å), and is 8.1 Å thick, with its lowest 57% of atoms held and Al outermost. In rev-vdW-DF2 it had the lowest surface energy of 23 endings of 9 low-index faces that aren't polar, each in its smallest cell, at chemical potentials midway between those of the film's equilibria with its two neighbouring solids. In rev-vdW-DF2's tests of this slab with Cl, CO and an adatom, a finer k-mesh than the energies' moved an energy of adsorption by up to 0.01 eV (0.7%), a wider cell (where the site was the same) by 0.01 eV (0.6%), and more held layers by 0.04 eV (2.3%), where the percentages are of those energies' mean size.", "method": "Plane-wave PAW DFT in our DFT code. rev-vdW-DF2 made the structures and vibrations, from starts that learned potentials proposed, and r²SCAN+rVV10, optB88-vdW and RPBE are single points on those structures. optB88-vdW is close kin to rev-vdW-DF2, so their agreement shows little. RPBE has no dispersion, so it binds large fragments too weakly, to the slab and to each other. A star marks what is adsorbed. Energies are electronic, with no zero-point energy unless they say so. PET-MAD ran with D3 dispersion. The slab is Al66Ta18, with its lowest 48 atoms held, in a cell of 1.40 nm² by 25 Å, with a dipole correction. Its k-mesh is 2×2 shifted for structures and 3×3 for energies, which are extrapolated from a Gaussian smearing of 0.2 eV. Each energy had a search for lower electronic states. rev-vdW-DF2's also tested for a magnet, and the other methods have spin only where it found one. In a bond or a structure the slab's atoms are marked (s) and the layer's (l), and z is from the slab's highest atom under the layer alone. Atoms count as bonded within 1.22 times the sum of their covalent radii plus 0.1 Å, and hollows of different stacking aren't told apart. Wavenumbers are with the slab held still, so by the reduced mass the stretch of a bond to one of its atoms is too low, by up to about half where that atom is much the lighter. The layer is held still too, so the stretch of a heavy atom's bond to one of its light atoms can be several times too low. The layer serves as the surface. Its atoms stay near their places in the lowest arrangement found in which all touch the slab, and none of the slab's moves by over about 1.8 Å. Each energy is taken against that layer alone. Whatever the equation names is added to the whole layer. Whether such a layer would form, or last at a process's temperature, isn't tested here.", "the_layer_alone_in_rev-vdW-DF2": {"copies_by_their_bonds": {"Ta to 1 Al": 11, "Ta to 4 Al and 1 Ta": 6, "Ta to 5 Al": 6, "Ta to 2 Al": 2}, "contacts_of_bonding_length_between_copies": {"Ta–Ta": 77}, "it_rebuilds_the_face": "It moves atoms of the slab by up to about 1.1 Å."}, "known_errors": ["Against 9 binding energies of H, O and small molecules on Ru, Rh and Ir, derived from measurements, the mean absolute error was 0.33 eV (29% of the mean size) in rev-vdW-DF2, 0.49 (43%) in r²SCAN+rVV10, 0.33 (29%) in optB88-vdW and 0.29 (25%) in RPBE. In rev-vdW-DF2, all of them were too strong. RPBE's error is mostly that of NH₃ and two alkanes, which it binds too weakly or not at all. In rev-vdW-DF2, 7 differences between them of over 0.2 eV (0.61 on average) were 25% off, and 100% had the right sign. So rev-vdW-DF2 missed our pass mark (0.2 eV and 25%, with differences under 50% off and 85% right in sign). Trends between faces are barely tested. No measured case had a halogen, a precursor or a large ligand, or was on Mo or a compound.", "In all 26 whole reactions that were checked against tabulated enthalpies (of metal halides, carbonyls and RuO₄), all four methods put the way from the gaseous precursor to the film too far uphill, by a mean 1.6 to 1.9 eV a molecule (47% to 57% of the mean size). Their spread doesn't show this error, and how it's shared among the steps is unknown.", "That check is of clean faces. Among spectators only two values were checked, water's binding among O on Ru and CO's barrier to burning among O on Rh (with 0.44 of a layer, against the measured 0.5), and the mean absolute error was 0.18 eV (20% of the mean size) in rev-vdW-DF2, 0.33 (37%) in r²SCAN+rVV10, 0.18 (21%) in optB88-vdW and 0.27 (30%) in RPBE. These are too few for a pass.", "A lower arrangement may exist. A fragment that is no step's reactant has seldom had such a start.", "Of 161 random states and tops on covered faces, a search twice as long from another seed found one lower by over 0.1 eV for 29 (18%), by 1.12 eV at most, and only a higher one for 25. It found one for 1 of the 2 that had none.", "In 14 random cases with no spin in the narrower cells, VASP's r²SCAN+rVV10 gave the saddles' heights over their two ends within 0.008 eV of this program's on average (1.0% of their mean size), and 0.04 eV at worst."], "search": "The learned potential PET-MAD relaxed 32 starts, and then 16 changes to the lowest. Another learned potential relaxed the lowest again, with more starts. DFT relaxed 5 of the proposed structures.", "reaction": "Al(solid) + H2(g) → AlH2*", "its_energy_eV": {"covered": {"rev-vdW-DF2": -2.24, "r²SCAN+rVV10": -2.53, "optB88-vdW": -2.27, "RPBE": -1.92, "range": "0.61 eV, 27% of their mean size (0.29 eV without RPBE)", "signs": "agree"}, "clean": {"rev-vdW-DF2": -0.14, "r²SCAN+rVV10": -0.18, "optB88-vdW": -0.21, "RPBE": 0.06}}, "rise_from_the_clean_face_eV": {"rev-vdW-DF2": -2.1, "r²SCAN+rVV10": -2.35, "optB88-vdW": -2.06, "RPBE": -1.98, "range": "0.37 eV, 17% of their mean size (0.29 eV without RPBE)", "signs": "agree"}, "in_rev-vdW-DF2": {"bonded": "Al to 5 Ta; H to 1 Ta (×2)", "bonded_on_the_clean_face": "Al to 3 Al and 1 Ta; H to 1 Al", "bonds_to_the_slab_Å": {"Al1–Ta(l)": [2.78, 2.79, 2.81, 2.88, 2.97], "H2–Ta(l)": [1.95], "H3–Ta(l)": [1.96]}, "own_bonds_Å": {"Al1–H2": 1.77, "Al1–H3": 1.78}, "bader_charge_e": -0.52, "bader_charges_e": {"Al1": 0.87, "H2": -0.7, "H3": -0.69}, "work_function_eV": {"the_layer_alone": 4.11, "with_it": 4.21}, "wavenumbers_cm-1": "172 216 269 420 612 1107 1132 1194 1241", "structure_Å": "Al1 0.00 0.00 3.35; H2 1.32 -1.10 3.78; H3 -1.18 -1.27 3.74; Ta(l) -1.38 -2.00 1.93; Ta(l) 1.48 -1.95 2.03; Ta(l) 0.04 0.03 0.39; Ta(l) -1.32 2.06 2.01; Ta(l) 1.38 2.11 1.96"}, "doubts": ["Some of these results are doubtful; see the notes after them."], "notes_on_the_results": {"doubts": ["In rev-vdW-DF2 2 of 5 starts of AlH2* didn't stay as they were. The lowest of those became AlH* + H*, 0.09 eV below the given state, which may be short-lived."]}, "run_times": ["a search for a fragment's layers with the learned potential PET-MAD (114 atoms): 4,065 s on 16 vCPUs (AMD EPYC).", "anneals by molecular dynamics, and relaxations with a learned potential, and not DFT (109 atoms): 120 s on one shared H100.", "relaxations with a learned potential, and not DFT, 2 runs (109 to 112 atoms): 1 to 19 s each on one shared H100.", "rev-vdW-DF2 relaxation of a slab in our DFT code, 6 runs (109 to 112 atoms): 265 to 689 s each on 16 vCPUs (AMD EPYC, Intel Xeon).", "rev-vdW-DF2 single point on a slab in our DFT code, with a search for lower electronic states, 3 runs (109 to 112 atoms): 117 to 789 s each on 16 vCPUs (AMD EPYC, Intel Xeon).", "a search for a fragment's poses with the learned potential PET-MAD (112 atoms): 269 s on 16 vCPUs (AMD EPYC).", "r²SCAN+rVV10 single point on a slab in our DFT code, with a search for lower electronic states, 2 runs (109 to 112 atoms): 272 to 439 s each on 16 vCPUs (AMD EPYC).", "optB88-vdW single point on a slab in our DFT code, with a search for lower electronic states, 2 runs (109 to 112 atoms): 79 to 156 s each on 16 vCPUs (AMD EPYC).", "RPBE single point on a slab in our DFT code, with a search for lower electronic states, 2 runs (109 to 112 atoms): 93 to 261 s each on 16 vCPUs (AMD EPYC, Intel Xeon).", "rev-vdW-DF2 force constants of an adsorbate by finite differences in our DFT code (112 atoms): 771 s on 16 vCPUs (Intel Xeon)."]}